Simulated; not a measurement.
{"defect": "a vacancy of O", "place": "6.3 Å into the amorphous Al₂O₃ from interface 2, monolayer MoS₂ over amorphous Al₂O₃", "stack": "amorphous Al₂O₃ on monolayer MoS₂", "series": ["the O vacancy in a stack of amorphous Al₂O₃ on monolayer MoS₂, by its depth at interface 2, monolayer MoS₂ over amorphous Al₂O₃"], "model": "The clean cell has 210 atoms and is 12.7 × 11.0 Å in the plane. It repeats 6 Å of monolayer MoS₂ and 13 Å of amorphous Al₂O₃, with no vacuum. The periodic stack alternates unstrained monolayer MoS₂ with amorphous Al₂O₃, whose outermost O atoms are 11 Å apart, across van der Waals gaps. The oxide's faces have 2.9 hydroxyl groups per nm². The oxide was melted and quenched alone, between flat walls, on the learned potential NEP89, and then annealed on the learned potential PET-MAD, while a restraint kept the film from polarising along the normal. This one was chosen from 8 that r²SCAN+rVV10 relaxed, by their energies, gaps, built-in fields and odd coordinations. r²SCAN+rVV10 aged it by keeping whichever of 168 local disturbances lowered it, and relaxed its atoms and its period. It is one model of many possible local structures. The disorder of so small a cell leaves a built-in field of about 0.4 V/nm in the film, in HSE06, which shifts its levels with depth.", "method": "Plane-wave PAW DFT in our DFT code, with waves that fade out about a cutoff of 510 eV and end at 561, the one k-point (¼, ¼, ¼) and 0.01 eV of Gaussian smearing. The meta-GGA r²SCAN and the screened hybrid HSE06 each relaxed all the atoms, at a fixed lattice. In this stack r²SCAN has rVV10 and HSE06 has D3(BJ), and the others have no dispersion. In the model that corrects for periodic images, the sheet has its bulk crystal's permittivities over one layer's spacing, and a further 0.6 Å of vacuum, with smoothed edges, parts it from the insulator on each side. That width was fitted to the far atoms' potentials in 58 charged states of such stacks with glasses, and in five with h-BN. The learned potential PET-MAD, which knows no charge, relaxed 90 starts near this site and proposed 25 forms. Rough neutral single points, and then the relaxed states' orbitals, suggested which charges could be stable with the Fermi level between about -0.8 and 3.7 eV on HSE06's scale below. No charge past ±4 was tried, nor past ±2 in a cell that differs from the clean one only by an O atom or an added H. r²SCAN relaxed the likeliest forms, and some that were built by rule, with the charge +2, +1 or 0. In each charge that it held, it also relaxed any new form among the lowest two that another learned potential found from those forms and 32 or more distortions. That search had two rounds, whose starts and forms are counted together, repeats included. The second had more and other distortions, and handed up to twice as many forms to r²SCAN. HSE06 relaxed the lowest of them and further starts, with the charge +2, +1 or 0. Each charge's lowest state was then solved again, in every functional, with a free spin and a search for lower electronic states. A charge counts only if it stays at the defect. Its periodic images are removed by this study's own solution of Komsa and Pasquarello's model, with a Gaussian charge and a fitted dipole between layers of calculated permittivity, lined up at the far atoms. As a check, HSE06 relaxed each state again in a cell of twice the area, without that search. A layer's band edges are calculated apart, in the same functional on a k-mesh, and lined up by the potential at its inner atoms. They are the bulk material's, and lack a thin layer's confinement, though a monolayer's are those of the lone sheet. A crystal's have r²SCAN's shift from spin–orbit coupling, which nothing else has, and a glass's lie in the tails of its bands. No energy has vibrations or temperature.", "known_errors": "Against 10 measured levels of dangling bonds at Si and SiC under SiO₂, HSE06 was 0.58 eV off on average (28% of the gap). That failed our check, as it did no better between like cases than predicting no change. On Si its +1/0 levels were on average 0.31 eV too low (28%), and its 0/−1 levels 0.13 eV too high (12%). On SiC those of a C adatom over a second-layer C, which may not be the measured centre, were 2.01 eV too high (62%). Against 46 measured levels of main-group defects in bulk crystals, placed in the middle of such stacks' channels, HSE06 gave a value for 43, and was 0.13 eV off on average (7% of the gap). That missed our marks, but beat predicting no change between like cases. Against 24 measured levels of transition metals placed likewise, HSE06 was 0.18 eV off on average (13% of the gap). That passed our check. Against 9 measured levels in insulators, which are less surely assigned, HSE06 gave a value for 7, and was 0.54 eV off on average (8% of the insulator's calculated gap), mostly too low. That missed our marks, but beat predicting no change between like cases. Against 36 measured valence offsets at insulators, HSE06 was 0.73 eV off on average (36% of their size), mostly too low. That missed our marks, but beat predicting no change between like cases. HSE06's isotropic hyperfine couplings were a median of 22% from 9 measured ones. That missed our marks, but beat predicting no change between like cases. This stack's HSE06 barrier for holes from MoS₂ into amorphous Al₂O₃, as a mean over its interfaces, is 2.48 eV (75%) under one laboratory's measurement, which was probably on sapphire. A 4×4 k-mesh moved r²SCAN's formation energies of seven defects by up to 0.03 eV (about 1%) in a stack on Si that is 12 Å wide, and a Si vacancy's by 0.18 eV (about 5%) in one of 11 Å. The search for forms had one round unless the method says two, and it can miss a lower one, above all in a glass. After one round, a harder search put some charge over 0.1 eV lower in r²SCAN in 18 of 70 random defects, by 0.55 eV on average (19% of those formation energies) and up to 1.3. After two, a third round did so in 8 of 50 others, by 0.47 eV on average (23% of those formation energies) and up to 1.0. A state with fewer than two unpaired electrons had our DFT code's light search for lower electronic states, and its standard one lowered none of 180 such states. In 139 defects, VASP's r²SCAN levels on the same structures differed by 0.02 eV on average (0.8% of the first layer's HSE06 gap).", "notes": ["In HSE06 these atoms have left their sites in the clean stack, by up to 1.6 Å: in charge +2, +1 and 0, Al71. The energies and levels of such a charge include that rearrangement.", "In HSE06's charge +2, +1 and 0 the stack has rebonded well beyond the defect, and an atom over 5 Å away has moved by over 1 Å. Its energy and levels include that rearrangement.", "A cell of twice the area moves HSE06's energy of charge +2 by +0.22 eV, so the values aren't converged to better than that.", "In HSE06's charge 0 the atoms that have moved or rebonded reach nearly or right across the cell, so that form may need its own periodic images. ", "In HSE06 the far atoms' potential fits the model of charge +1 poorly, so its correction is less sure.", "No vacancy was annealed. An ionic glass can close up around an ionised one, so charge +2 may reach lower forms, which would raise its levels. In two bulk cells of amorphous IGZO, anneals gained 0.5 to 0.9 eV, though much of that may have been the glass's own ageing.", "The defect may have further levels in its own layer's wider gap, since a charge whose orbital lies in the bands of monolayer MoS₂ can't be kept on it here.", "At a level outside the gap of monolayer MoS₂, one of the two charges would in time give its carrier to those bands. It stays at the defect here, since this thin cell's gap is wider or its own atoms hold it."], "conventions": "Edges, levels and orbitals count from each functional's own valence edge of monolayer MoS₂, where that layer comes nearest to the defect. A formation energy has the Fermi level there, and exchanges atoms with O₂ molecules. Atoms keep their numbers in the clean stack. The near atoms' places count from the defect's centre, with z across the layers. Each is at its periodic image nearest that, so a bond may cross the cell's edge. An IAO charge is an atom's charge in our DFT code's intrinsic atomic orbitals. A distortion leaves out any shift of the whole sheet against the film.", "the_site_in_the_clean_stack_in_HSE06": {"atoms": [{"atom": "O175", "bonds_angstrom": ["Al 1.770", "Al 1.798", "Al 1.828"], "bond_angles_degrees": [115.5, 115.7, 128.0], "iao_charge": -0.88}], "distances_between_its_neighbours_angstrom": [3.04, 3.07, 3.21]}, "band_edges_eV": {"HSE06": {"monolayer MoS₂": {"valence": 0.0, "conduction": 2.12}, "amorphous Al₂O₃": {"valence": -0.84, "conduction": 4.59}}, "HISS": {"monolayer MoS₂": {"valence": 0.0, "conduction": 2.14}, "amorphous Al₂O₃": {"valence": -1.37, "conduction": 5.14}}, "TASK": {"monolayer MoS₂": {"valence": 0.0, "conduction": 1.76}, "amorphous Al₂O₃": {"valence": -0.31, "conduction": 5.8}}, "r²SCAN": {"monolayer MoS₂": {"valence": 0.0, "conduction": 1.73}, "amorphous Al₂O₃": {"valence": -0.34, "conduction": 3.95}}}, "lowest held charges as the Fermi level rises through the gap of monolayer MoS₂": {"HSE06": ["+2"], "HISS": ["+2"], "TASK": ["+2"], "r²SCAN": ["+2"]}, "charge_transition_levels": [{"charges": "+2/+1", "eV": {"HSE06": 4.67, "HISS": 4.95, "TASK": 4.16, "r²SCAN": 4.24}, "against monolayer MoS₂": {"over the conduction edge": ["HSE06", "HISS", "TASK", "r²SCAN"]}, "in_HSE06": {"both_charges_can_be_the_lowest": false, "note": "The two charges differ in their bonds, so the distortion and any relaxation energy include that rebonding, which may have a barrier.", "from the edges of monolayer MoS₂, eV": {"over_valence": 4.67, "under_conduction": -2.55}, "from the edges of amorphous Al₂O₃, eV": {"over_valence": 5.51, "under_conduction": -0.07}, "at the fixed atoms of charge +1": {"vertical_level_eV": 0.11, "relaxation_energy_eV": 4.56}, "eV in a cell of twice the area": 4.57}}, {"charges": "+2/0", "eV": {"HSE06": 3.33, "HISS": 3.59, "TASK": 3.19, "r²SCAN": 2.99}, "against monolayer MoS₂": {"over the conduction edge": ["HSE06", "HISS", "TASK", "r²SCAN"]}, "in_HSE06": {"both_charges_can_be_the_lowest": true, "mass_weighted_distortion_angstrom_root_u": 14.7, "note": "The two charges differ in their bonds, so the distortion and any relaxation energy include that rebonding, which may have a barrier.", "from the edges of monolayer MoS₂, eV": {"over_valence": 3.33, "under_conduction": -1.21}, "from the edges of amorphous Al₂O₃, eV": {"over_valence": 4.17, "under_conduction": 1.26}}}, {"charges": "+1/0", "eV": {"HSE06": 1.99, "HISS": 2.22, "TASK": 2.21, "r²SCAN": 1.74}, "against monolayer MoS₂": {"in the gap": ["HSE06"], "over the conduction edge": ["HISS", "TASK", "r²SCAN"]}, "in_HSE06": {"both_charges_can_be_the_lowest": false, "mass_weighted_distortion_angstrom_root_u": 6.6, "note": "The two charges differ in their bonds, so the distortion and any relaxation energy include that rebonding, which may have a barrier.", "from the edges of monolayer MoS₂, eV": {"over_valence": 1.99, "under_conduction": 0.13}, "from the edges of amorphous Al₂O₃, eV": {"over_valence": 2.84, "under_conduction": 2.6}, "at the fixed atoms of charge 0": {"vertical_level_eV": 0.15, "relaxation_energy_eV": 1.84}}}], "U = E(q+1) + E(q−1) − 2E(q), in eV, by q": {"+1": {"HSE06": -2.67, "HISS": -2.73, "TASK": -1.95, "r²SCAN": -2.5}}, "charge_states": [{"charge": "+2", "formation_energy_eV": {"HSE06": -1.09, "HISS": -1.52, "r²SCAN": -0.13}, "in_HSE06": {"net_spin_moment_mu_B": 0, "atoms": [{"atom": "Al94", "bonds_angstrom": {"O194": 1.739, "O139": 1.771, "O172": 1.774, "O114": 1.795}, "bond_angles_degrees": [98.8, 105.1, 106.8, 110.0, 111.4, 122.8], "iao_charge": 1.35, "iao_charge_in_the_clean_stack": 1.38}, {"atom": "Al67", "bonds_angstrom": {"O171": 1.808, "O198": 1.851, "O173": 1.887, "O128": 1.942, "O150": 1.954}, "iao_charge": 1.33, "iao_charge_in_the_clean_stack": 1.35}, {"atom": "Al65", "bonds_angstrom": {"O131": 1.8, "O177": 1.802, "O150": 1.815, "O159": 1.823}, "bond_angles_degrees": [90.1, 96.5, 101.8, 103.7, 120.5, 146.8], "iao_charge": 1.37, "iao_charge_in_the_clean_stack": 1.38}, {"atom": "Al52", "bonds_angstrom": {"O167": 1.736, "O127": 1.776, "O193": 1.776, "O159": 1.819}, "bond_angles_degrees": [89.5, 99.4, 101.9, 103.6, 121.0, 130.9], "iao_charge": 1.38, "iao_charge_in_the_clean_stack": 1.33}, {"atom": "O163", "bonds_angstrom": {"Al70": 1.695, "Al97": 1.707}, "bond_angles_degrees": [117.2], "iao_charge": -0.95, "iao_charge_in_the_clean_stack": -0.89}, {"atom": "Al61", "bonds_angstrom": {"O135": 1.786, "O200": 1.829, "O151": 1.86, "O184": 1.923, "O174": 1.935}, "iao_charge": 1.31, "iao_charge_in_the_clean_stack": 1.28}, {"atom": "O116", "bonds_angstrom": {"Al103": 1.766, "Al72": 1.839, "Al108": 1.926}, "bond_angles_degrees": [90.7, 128.9, 137.3], "iao_charge": -0.88, "iao_charge_in_the_clean_stack": -0.85}, {"atom": "O113", "bonds_angstrom": {"Al72": 1.77, "Al104": 1.808, "Al58": 1.852}, "bond_angles_degrees": [112.0, 121.1, 123.8], "iao_charge": -0.89, "iao_charge_in_the_clean_stack": -0.87}], "distances_across_the_defect_angstrom": {"Al67–Al65": 3.22, "Al94–Al67": 4.08, "Al94–Al65": 4.23}, "new_bonds_angstrom": {"Al49–O129": 1.95, "Al58–O141": 2.06, "Al65–O159": 1.82, "Al67–O150": 1.95, "Al67–O173": 1.89, "Al71–O139": 1.8, "Al78–O170": 1.8, "Al78–O185": 2.11, "Al94–O172": 1.77, "Al99–O135": 1.96}, "broken_bonds_angstrom": {"Al52–O163": 3.59, "Al61–O116": 2.35, "Al67–O113": 2.71, "Al71–O153": 2.99, "Al76–O150": 3.24, "Al78–O139": 3.48, "Al78–O172": 3.02, "Al80–O120": 2.97, "Al102–O137": 2.56, "Al103–O159": 3.21, "Al104–O173": 2.98, "Al108–O135": 2.66}, "largest_move_of_a_host_atom_angstrom": {"within 5 Å": 1.56, "beyond": 1.04}, "included_correction_for_periodic_images_eV": 0.41, "near_atoms_angstrom": {"Al67": [-0.75, -1.14, 0.24], "O173": [0.79, -1.23, -0.85], "O150": [-1.68, 0.29, -0.71], "O139": [1.56, 1.46, -0.7], "O171": [-0.24, -1.11, 1.98], "Al71": [2.19, -0.19, -1.05], "Al65": [-0.95, 0.86, -2.27], "Al94": [1.5, 2.2, 0.9], "O114": [-0.2, 2.48, 1.43], "O198": [-1.22, -2.64, -0.73], "O128": [-2.56, -1.36, 0.91], "O194": [2.17, 1.01, 1.98], "O131": [-0.48, -0.7, -3.04], "Al77": [-0.18, -2.31, -2.24], "O111": [-0.17, 3.37, -1.12], "O113": [0.5, -3.41, 1.04], "O177": [0.3, 1.87, -3.07], "O165": [2.61, -2.01, 1.61], "Al73": [1.46, 2.86, -1.94], "Al58": [0.33, -2.75, 2.76], "Al104": [2.22, -3.47, 0.5], "O159": [-2.26, 1.9, -3.0], "Al72": [-0.8, -4.36, 0.3], "O172": [2.51, 3.59, 1.36], "O151": [-2.68, 3.94, 0.21], "Al70": [1.57, 1.87, -4.36], "O174": [-2.56, -4.32, 0.77], "Al103": [-0.6, 4.56, -2.34], "O184": [-3.5, -3.87, -1.5], "O116": [-1.27, -5.18, -1.28], "O167": [-1.5, 0.45, -5.27], "Al52": [-2.05, 2.03, -4.8], "Al108": [-2.35, -4.5, -2.72], "O163": [1.3, 3.15, -5.43], "Al61": [-3.45, 5.49, -0.47], "O127": [-3.68, 1.62, -5.39], "Al97": [1.43, 4.74, -4.81], "O193": [-1.84, 3.61, -5.58], "O135": [-4.44, 5.06, -1.9], "O200": [-4.76, 5.35, 0.8]}}, "change of HSE06's formation energy in a cell of twice the area, eV": 0.22, "higher_forms_without_the_electronic_search": {"r²SCAN": [{"eV_higher": 0.03, "net_spin_moment_mu_B": 0, "new_bonds_angstrom": {"Al49–O129": 1.95, "Al58–O141": 2.02, "Al65–O159": 1.8, "Al67–O173": 1.82, "Al71–O139": 1.79, "Al78–O170": 1.8, "Al78–O185": 2.13, "Al94–O172": 1.77, "Al99–O135": 1.98}, "broken_bonds_angstrom": {"Al52–O163": 3.38, "Al71–O153": 3.05, "Al78–O139": 3.46, "Al78–O172": 3.0, "Al80–O120": 2.88, "Al88–O167": 2.83, "Al102–O137": 2.6, "Al103–O159": 3.12, "Al104–O173": 2.98, "Al107–O128": 2.54, "Al108–O135": 2.63}}, {"eV_higher": 0.09, "net_spin_moment_mu_B": 0, "new_bonds_angstrom": {"Al49–O129": 1.96, "Al58–O141": 2.01, "Al65–O159": 1.84, "Al67–O173": 1.85, "Al71–O139": 1.8, "Al78–O170": 1.81, "Al78–O185": 2.07, "Al94–O172": 1.78, "Al99–O135": 1.99}, "broken_bonds_angstrom": {"Al52–O163": 3.56, "Al71–O153": 2.98, "Al76–O150": 2.79, "Al78–O139": 3.47, "Al78–O172": 3.02, "Al80–O120": 2.9, "Al102–O137": 2.58, "Al103–O159": 3.03, "Al104–O173": 2.84, "Al108–O135": 2.64}}, {"eV_higher": 1.23, "net_spin_moment_mu_B": 0, "new_bonds_angstrom": {"Al58–O141": 1.8, "Al65–O159": 1.82, "Al67–O150": 1.91, "Al67–O173": 1.95, "Al94–O171": 1.8}, "broken_bonds_angstrom": {"Al56–O153": 2.49, "Al58–O171": 3.02, "Al67–O113": 2.54, "Al73–O190": 3.01, "Al76–O150": 3.24, "Al78–O139": 3.04, "Al80–O120": 3.12, "Al80–O126": 3.33, "Al103–O159": 2.92, "Al104–O173": 2.86}}]}}, {"charge": "+1", "formation_energy_eV": {"HSE06": 3.58, "HISS": 3.44, "r²SCAN": 4.11}, "in_HSE06": {"net_spin_moment_mu_B": 1, "atoms": [{"atom": "Al94", "bonds_angstrom": {"O194": 1.749, "O139": 1.757, "O114": 1.785}, "bond_angles_degrees": [105.0, 112.4, 120.0], "iao_charge": 1.14, "iao_charge_in_the_clean_stack": 1.38}, {"atom": "Al67", "bonds_angstrom": {"O171": 1.861, "O198": 1.895, "O128": 1.904, "O173": 1.931, "O113": 2.131}, "iao_charge": 1.17, "iao_charge_in_the_clean_stack": 1.35}, {"atom": "Al65", "bonds_angstrom": {"O150": 1.767, "O177": 1.779, "O159": 1.802, "O131": 1.818}, "bond_angles_degrees": [86.4, 91.5, 97.8, 112.9, 126.8, 142.9], "iao_charge": 1.36, "iao_charge_in_the_clean_stack": 1.38}, {"atom": "Al52", "bonds_angstrom": {"O167": 1.727, "O127": 1.752, "O159": 1.759, "O193": 1.768}, "bond_angles_degrees": [94.1, 101.2, 101.5, 107.4, 112.1, 134.8], "iao_charge": 1.35, "iao_charge_in_the_clean_stack": 1.33}, {"atom": "O163", "bonds_angstrom": {"Al70": 1.715, "Al97": 1.721}, "bond_angles_degrees": [114.9], "iao_charge": -0.95, "iao_charge_in_the_clean_stack": -0.89}, {"atom": "Al71", "bonds_angstrom": {"O173": 1.751, "O185": 1.757, "O118": 1.8, "O139": 1.804}, "bond_angles_degrees": [89.9, 97.5, 101.3, 120.6, 122.2, 124.7], "iao_charge": 1.37, "iao_charge_in_the_clean_stack": 1.38}, {"atom": "O153", "bonds_angstrom": {"Al54": 1.745, "Al104": 1.813, "Al56": 1.837}, "bond_angles_degrees": [96.0, 114.7, 127.0], "iao_charge": -0.9, "iao_charge_in_the_clean_stack": -0.88}, {"atom": "Al78", "bonds_angstrom": {"O189": 1.792, "O194": 1.847, "O145": 1.87, "O170": 2.064, "O172": 2.077}, "iao_charge": 1.33, "iao_charge_in_the_clean_stack": 1.35}], "distances_across_the_defect_angstrom": {"Al94–Al67": 2.95, "Al94–Al65": 3.87, "Al67–Al65": 3.94}, "new_bonds_angstrom": {"Al49–O129": 1.96, "Al65–O159": 1.8, "Al67–O173": 1.93, "Al71–O139": 1.8, "Al78–O170": 2.06, "Al99–O135": 2.0}, "broken_bonds_angstrom": {"Al52–O163": 3.43, "Al71–O153": 3.02, "Al78–O139": 3.59, "Al80–O120": 3.02, "Al88–O167": 2.34, "Al103–O159": 3.17, "Al104–O173": 2.85, "Al107–O128": 2.51, "Al108–O135": 2.6}, "largest_move_of_a_host_atom_angstrom": {"within 5 Å": 1.46, "beyond": 1.47}, "hirshfeld_spins": {"Al94": 0.37, "Al67": 0.22, "O171": 0.07, "O173": 0.06}, "hyperfine_couplings_MHz": [{"atom": "Al94", "isotope": "Al-27", "isotropic": 641.8, "principal_values": [608.1, 608.5, 708.9]}, {"atom": "Al67", "isotope": "Al-27", "isotropic": 186.9, "principal_values": [171.9, 172.5, 216.4]}, {"atom": "O171", "isotope": "O-17", "isotropic": -70.7, "principal_values": [-88.3, -62.0, -61.8]}, {"atom": "O173", "isotope": "O-17", "isotropic": -56.8, "principal_values": [-76.0, -47.4, -47.0]}], "localised_orbitals": [{"eV": 0.74, "spin": "up", "filling": 1.0, "share_on_the_near_atoms": 0.92, "largest_shares": {"Al94": 0.37, "Al67": 0.19, "O171": 0.09, "O173": 0.08}}], "included_correction_for_periodic_images_eV": 0.12, "near_atoms_angstrom": {"Al67": [-0.46, -1.47, 0.48], "Al94": [0.81, 1.17, 0.84], "O173": [0.87, -1.43, -0.93], "O139": [1.44, 1.26, -0.8], "Al71": [2.17, -0.32, -1.29], "O128": [-2.32, -1.12, 0.62], "O171": [-0.32, -1.34, 2.33], "O150": [-2.35, 0.89, -1.25], "O114": [-0.29, 2.43, 1.44], "Al65": [-1.12, 1.0, -2.52], "O198": [-1.15, -2.74, -0.75], "O194": [2.08, 1.07, 2.03], "O131": [-0.51, -0.62, -3.07], "Al77": [-0.17, -2.29, -2.28], "O113": [0.48, -3.31, 1.0], "O111": [-0.12, 3.42, -1.1], "O165": [2.57, -1.97, 1.59], "Al73": [1.45, 2.78, -1.83], "O177": [0.26, 1.98, -3.07], "O185": [3.65, -0.18, -0.36], "Al104": [2.28, -3.48, 0.46], "O118": [3.14, -0.5, -2.8], "Al56": [4.07, -1.46, 0.77], "Al78": [3.86, 1.56, 1.83], "O159": [-2.28, 2.07, -3.39], "O153": [3.69, -2.79, -0.45], "O172": [3.1, 3.46, 1.48], "O170": [4.43, -0.36, 2.34], "Al70": [1.47, 1.97, -4.38], "O167": [-1.47, 0.5, -5.43], "O145": [5.6, 1.44, 1.17], "Al52": [-2.12, 2.07, -5.14], "O189": [4.45, 2.41, 3.29], "Al54": [4.8, -3.98, -1.08], "O163": [1.08, 3.28, -5.43], "O127": [-3.75, 1.63, -5.63], "Al97": [1.42, 4.84, -4.79], "O193": [-1.8, 3.69, -5.78]}}, "change of HSE06's formation energy in a cell of twice the area, eV": 0.11, "higher_forms_without_the_electronic_search": {"r²SCAN": [{"eV_higher": 0.93, "net_spin_moment_mu_B": 1, "new_bonds_angstrom": {"Al49–O129": 1.99, "Al58–O141": 2.02, "Al65–O159": 1.82, "Al67–O173": 2.0, "Al99–O135": 2.04}, "broken_bonds_angstrom": {"Al52–O163": 3.17, "Al73–O190": 2.79, "Al80–O120": 2.74, "Al103–O159": 2.95, "Al104–O173": 2.57, "Al107–O128": 2.55, "Al108–O135": 2.5}}]}}, {"charge": "0", "formation_energy_eV": {"HSE06": 5.57, "HISS": 5.66, "r²SCAN": 5.85}, "in_HSE06": {"net_spin_moment_mu_B": 0, "atoms": [{"atom": "Al94", "bonds_angstrom": {"O194": 1.799, "O139": 1.803, "O114": 1.856, "Al67": 2.561}, "bond_angles_degrees": [97.1, 105.1, 107.7, 111.1, 116.9, 119.4], "iao_charge": 0.95, "iao_charge_in_the_clean_stack": 1.38}, {"atom": "Al67", "bonds_angstrom": {"O171": 1.847, "O128": 1.856, "O198": 1.909, "Al94": 2.561}, "bond_angles_degrees": [81.9, 91.5, 93.0, 120.7, 126.7, 135.3], "iao_charge": 0.91, "iao_charge_in_the_clean_stack": 1.35}, {"atom": "Al65", "bonds_angstrom": {"O150": 1.783, "O177": 1.802, "O159": 1.822, "O131": 1.831}, "bond_angles_degrees": [85.2, 88.1, 95.4, 113.1, 128.4, 148.1], "iao_charge": 1.36, "iao_charge_in_the_clean_stack": 1.38}, {"atom": "Al52", "bonds_angstrom": {"O167": 1.745, "O159": 1.751, "O127": 1.753, "O193": 1.766}, "bond_angles_degrees": [91.0, 100.6, 103.2, 106.5, 113.8, 135.7], "iao_charge": 1.36, "iao_charge_in_the_clean_stack": 1.33}, {"atom": "O163", "bonds_angstrom": {"Al70": 1.721, "Al97": 1.728}, "bond_angles_degrees": [115.1], "iao_charge": -0.95, "iao_charge_in_the_clean_stack": -0.89}, {"atom": "Al61", "bonds_angstrom": {"O135": 1.779, "O200": 1.809, "O151": 1.863, "O184": 1.93, "O174": 1.939}, "iao_charge": 1.31, "iao_charge_in_the_clean_stack": 1.28}, {"atom": "O116", "bonds_angstrom": {"Al103": 1.785, "Al72": 1.809, "Al108": 1.92}, "bond_angles_degrees": [91.0, 128.7, 138.4], "iao_charge": -0.88, "iao_charge_in_the_clean_stack": -0.85}, {"atom": "O113", "bonds_angstrom": {"Al72": 1.758, "Al58": 1.771, "Al104": 1.872}, "bond_angles_degrees": [112.5, 121.7, 123.0], "iao_charge": -0.89, "iao_charge_in_the_clean_stack": -0.87}], "distances_across_the_defect_angstrom": {"Al94–Al67": 2.56, "Al94–Al65": 3.61, "Al67–Al65": 3.81}, "new_bonds_angstrom": {"Al49–O129": 1.96, "Al65–O159": 1.82, "Al67–Al94": 2.56, "Al71–O139": 1.83, "Al78–O170": 2.06, "Al99–O135": 1.97}, "broken_bonds_angstrom": {"Al52–O163": 3.42, "Al61–O116": 2.44, "Al67–O113": 2.54, "Al71–O153": 2.94, "Al73–O190": 2.57, "Al78–O139": 3.65, "Al80–O120": 3.09, "Al103–O159": 3.27, "Al108–O135": 2.66}, "largest_move_of_a_host_atom_angstrom": {"within 5 Å": 1.37, "beyond": 1.63}, "localised_orbitals": [{"eV": 0.79, "spin": "both", "filling": 1.0, "share_on_the_near_atoms": 0.93, "largest_shares": {"Al67": 0.3, "Al94": 0.3, "O171": 0.07, "O173": 0.06}}], "included_correction_for_periodic_images_eV": -0.02, "near_atoms_angstrom": {"Al94": [0.69, 0.93, 0.77], "Al67": [-0.71, -1.21, 0.71], "O139": [1.39, 1.08, -0.88], "O173": [1.3, -1.88, -1.03], "Al71": [2.24, -0.47, -1.34], "O150": [-2.33, 0.81, -1.17], "O114": [-0.31, 2.36, 1.4], "Al65": [-1.05, 0.98, -2.39], "O198": [-1.15, -2.51, -0.62], "O128": [-2.56, -1.14, 0.87], "O171": [-0.52, -1.51, 2.52], "O194": [2.04, 1.07, 1.95], "O131": [-0.36, -0.63, -2.93], "Al77": [-0.04, -2.34, -2.19], "Al73": [1.49, 2.65, -1.8], "O165": [2.57, -1.91, 1.53], "O111": [-0.05, 3.43, -1.1], "O113": [0.52, -3.41, 1.06], "O177": [0.28, 1.97, -3.09], "Al104": [2.23, -3.35, 0.3], "Al58": [0.52, -2.9, 2.76], "Al72": [-0.79, -4.34, 0.34], "O159": [-2.23, 2.05, -3.27], "O151": [-2.61, 4.0, 0.26], "O174": [-2.52, -4.24, 0.79], "Al70": [1.5, 1.97, -4.38], "Al103": [-0.45, 4.63, -2.33], "O184": [-3.42, -3.83, -1.46], "O116": [-1.15, -5.12, -1.25], "O167": [-1.49, 0.42, -5.27], "Al108": [-2.27, -4.48, -2.68], "Al52": [-2.05, 2.05, -5.01], "Al61": [-3.42, -5.46, -0.42], "O163": [1.12, 3.26, -5.46], "O127": [-3.65, 1.63, -5.58], "O193": [-1.68, 3.64, -5.68], "O135": [-4.37, 5.1, -1.86], "Al97": [1.5, 4.84, -4.87], "O200": [-4.72, 5.41, 0.83]}}, "higher_forms_without_the_electronic_search": {"r²SCAN": [{"eV_higher": 0.78, "net_spin_moment_mu_B": 0, "new_bonds_angstrom": {"Al65–O159": 1.83, "Al67–Al94": 2.65}, "broken_bonds_angstrom": {"Al56–O153": 2.49, "Al73–O190": 2.92, "Al80–O120": 2.93, "Al80–O126": 3.28, "Al103–O159": 2.97}}, {"eV_higher": 1.27, "net_spin_moment_mu_B": 0}]}}], "to_add_to_HSE06's_formation_energies_eV": {"with O from amorphous Al₂O₃ that is in equilibrium with the element Al": -5.04}, "agreement_of_the_functionals": {"formation_energies_of_one_sign": "3 of 3"}, "run_times": ["r²SCAN relaxation in our DFT code, 9 runs (209 to 210 atoms): 71 to 433 s each on 16 vCPUs (AMD EPYC, Intel Xeon).", "search of the defect's forms with the learned potential PET-MAD, 2 runs (209 atoms): 302 to 395 s each on 16 vCPUs (AMD EPYC, Intel Xeon).", "r²SCAN single point with a search for lower states in our DFT code (210 atoms): 210 s on 16 vCPUs (AMD EPYC).", "r²SCAN rough single points on the proposed forms in our DFT code, 7 runs (209 atoms): 33 to 113 s each on 16 vCPUs (AMD EPYC 9755, Intel Xeon 6975P-C).", "r²SCAN relaxation in our DFT code, 18 runs (209 to 210 atoms): 12 to 32 s each on one H100.", "relaxations with a learned potential, and not DFT, 5 runs (209 atoms): 12 to 25 s each on one shared H100.", "r²SCAN single point with a search for lower states in our DFT code, 4 runs (209 atoms): 16 to 19 s each on one H100.", "HSE06 relaxation in our DFT code (210 atoms): 489 s on 16 vCPUs (AMD EPYC).", "HSE06 single point with a search for lower states in our DFT code (210 atoms): 40 s on one H200.", "HSE06 relaxation in our DFT code, 6 runs (209 to 419 atoms): 18 to 75 s each on one H100.", "HSE06 single point with a search for lower states in our DFT code, 5 runs (209 atoms): 34 to 87 s each on one H100.", "HISS single point with a search for lower states in our DFT code, 3 runs (209 atoms): 52 to 56 s each on one H100.", "HISS single point with a search for lower states in our DFT code (210 atoms): 93 s on one H200.", "TASK single point with a search for lower states in our DFT code, 3 runs (209 atoms): 14 to 18 s each on one H100.", "TASK single point with a search for lower states in our DFT code (210 atoms): 315 s on 16 vCPUs (AMD EPYC).", "HSE06 relaxation in our DFT code (420 atoms): 94 s on one H200."]}